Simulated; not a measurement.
{"formula": "KAuBr2", "space_group": "R-3m", "property": "orbital make-up of the electronic states", "method": {"name": "r²SCAN+rVV10, with Löwdin's projections of the states", "program": "our DFT code", "known_error": "In our tests on 61 crystals, our DFT code and VASP agreed within 0.05 eV on a centre and 1 point on a share nine times in ten, but another choice of orbitals often changes a share by 10 to 60% of itself, and typically moves a centre by 0.1 eV, or by 0.3 for an early metal's d and 0.7 for a metal's p."}, "notes": ["Our DFT code projects the states on free atoms' orbitals, made orthogonal by Löwdin's method, and our own script averages over energy, so counts and shares are approximate.", "A shell's centre is the mean energy of the middle 80% of its filled states, over all its element's atoms, and its marks are the means around their 10% and 90% points. Its count includes its share of the bonds, so a formally empty shell has one too.", "Energies are from the valence-band top, and states are counted down to −12 eV, or −17 for K 3p and Br 4p. A shell may have gaps between its marks, so its centre is a mean and needn't be a level. Weight in a distant band can pull a mark far out, and the centre too.", "The shares of the highest filled and the lowest empty state are means over any states that are degenerate with them. Those within 0.3 eV can differ, since a flatter band nearby can outweigh that state.", "These states are calculated without spin–orbit coupling, which would split Au 5d and Br 4p.", "The remaining notes are on the crystal's structure and ground state.", "In our tests on compounds of Rh, Ir, Pd, Pt or Au with oxygen or a halogen, the gap in r²SCAN+rVV10 was typically 30 to 50% narrower than HSE06's, which may itself be too wide.", "With spin–orbit coupling a gap in r²SCAN+rVV10 is usually too narrow, so it needn't be nearer the real one than the gap without."], "caution": "Some of these results are doubtful; see the notes after them.", "structure": {"cell": {"a": 5.004, "c": 23.204}, "sites": [["K", "3a", 0, 0, 0], ["Au", "3b", 0, 0, 0.5], ["Br", "6c", 0, 0, 0.3968]], "relaxed_in": "r²SCAN+rVV10", "starting_structure": "a calculated one from the Alexandria database"}, "values": {"filled_shells": {"K 3p": {"electrons_per_atom": 6.0, "centre_eV": -12.26, "lower_mark_eV": -12.3, "upper_mark_eV": -12.2}, "Au 5d": {"electrons_per_atom": 9.7, "centre_eV": -1.38, "lower_mark_eV": -3.3, "upper_mark_eV": -0.3}, "Br 4p": {"electrons_per_atom": 5.6, "centre_eV": -1.8, "lower_mark_eV": -3.7, "upper_mark_eV": -0.2}}, "shares_within_0.3_eV_of_the_valence_band_top_percent": {"Br 4p": 56, "Au 5d": 42, "the rest": 2}, "shares_within_0.3_eV_of_the_conduction_band_bottom_percent": {"Br 4p": 18, "Au 5d": 11, "the rest": 71}, "shares_of_the_highest_filled_state_percent": {"Br 4p": 61, "Au 5d": 38, "the rest": 1}, "shares_of_the_lowest_empty_state_percent": {"Br 4p": 16, "Au 5d": 12, "the rest": 73}}, "ground_state": {"method": "r²SCAN+rVV10", "program": "our DFT code", "energy_above_hull_meV_per_atom": 153, "magnetic_order": "none"}, "notes_on_the_results": {"notes": ["The highest energy at which K 3p holds most of the states is −12.13 eV, and the next band begins 7.35 eV above that.", "The rest of the states lies in shells that aren't named, such as most elements' outer s, or in no orbital, as between the atoms. At the conduction-band bottom it is so large that the named shells are a poor description. Most metals' empty p shells aren't projected on, so their neighbours' counts and shares take in part of that weight."]}, "run_times": {"this_property": ["Our DFT code, r²SCAN+rVV10 single point with density of states (4 atoms, 6×6×6 k-mesh, 13×13×13 k-mesh for the density of states): 8 s on 16 vCPUs (Intel Xeon)."]}}